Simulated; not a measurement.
{"formula": "VPd2Au6", "space_group": "C2/m", "property": "orbital make-up of the electronic states", "method": {"name": "r²SCAN, with Löwdin's projections of the states", "program": "our DFT code", "known_error": "In our tests on 61 crystals, our DFT code and VASP agreed within 0.05 eV on a centre and 1 point on a share nine times in ten, but another choice of orbitals often changes a share by 10 to 60% of itself, and typically moves a centre by 0.1 eV, or by 0.3 for an early metal's d and 0.7 for a metal's p."}, "notes": ["Our DFT code projects the states on free atoms' orbitals, made orthogonal by Löwdin's method, and our own script averages over energy, so counts and shares are approximate.", "A shell's centre is the mean energy of the middle 80% of its filled states, over all its element's atoms, and its marks are the means around their 10% and 90% points. Its count includes its share of the bonds, so a formally empty shell has one too.", "Energies are from the Fermi level, and states are counted down to −12 eV, or −17 for V 3d. A shell may have gaps between its marks, so its centre is a mean and needn't be a level. Weight in a distant band can pull a mark far out, and the centre too.", "Densities of states are of both spins, and are converged to about 5%, except beside narrow peaks and in dips. Those at the Fermi level are averaged over about 0.1 eV, so beside a steep edge they take in its tail.", "The rest of the states lies in shells that aren't named, such as most elements' outer s, or in no orbital, as between the atoms. Most metals' empty p shells aren't projected on, so their neighbours' counts and shares take in part of that weight.", "These states are calculated without spin–orbit coupling, which would split Au 5d.", "The remaining notes are on the crystal's structure and ground state.", "r²SCAN can give a metal moments that are too large, or that the real one lacks, and can choose the wrong order."], "structure": {"cell": {"a": 12.267, "b": 3.976, "c": 6.479, "beta": 108.51}, "sites": [["V", "2a", 0, 0, 0], ["Pd", "4i", 0.4467, 0, 0.673], ["Au", "4i", 0.108, 0, 0.6705], ["Au", "4i", 0.2202, 0, 0.3336], ["Au", "4i", 0.3395, 0, 0.9964]], "relaxed_in": "r²SCAN", "starting_structure": "a calculated one from the Alexandria database"}, "values": {"filled_shells": {"V 3d": {"electrons_per_atom": 3.7, "centre_eV": -1.72, "lower_mark_eV": -5.1, "upper_mark_eV": -0.3}, "Pd 4d": {"electrons_per_atom": 9.4, "centre_eV": -2.59, "lower_mark_eV": -5.2, "upper_mark_eV": -1.2}, "Au 5d": {"electrons_per_atom": 9.7, "centre_eV": -4.48, "lower_mark_eV": -6.3, "upper_mark_eV": -2.2}}, "states_at_the_fermi_level_per_eV_per_atom": 0.38, "mean_states_per_eV_per_atom_in_ranges_from_the_fermi_level": {"−1.5 to 0 eV": 0.67, "−0.3 to 0 eV": 0.39, "0 to 0.3 eV": 0.46, "0 to 1.5 eV": 0.45}, "shares_at_the_fermi_level_percent": {"V 3d": 35, "Pd 4d": 16, "Au 5d": 14, "the rest": 34}, "states_at_the_fermi_level_per_eV_per_atom_of_its_element": {"V 3d": 1.22, "Pd 4d": 0.28, "Au 5d": 0.081}}, "ground_state": {"method": "r²SCAN", "program": "our DFT code", "energy_above_hull_meV_per_atom": 4, "magnetic_order": "antiferromagnetic"}, "notes_on_the_results": {"notes": ["Within 1.5 eV of the Fermi level the density of states, per eV and atom and averaged over about 0.1 eV, is highest (1.33) at the lower end of that range. Within 1.5 eV of the Fermi level it is lowest (0.37) at the upper end of that range."]}, "run_times": {"this_property": ["Our DFT code, r²SCAN single point with density of states (18 atoms, 6×6×6 k-mesh, 1,320-point k-mesh for the density of states, spin-polarised): 5.0 min on 16 vCPUs (AMD EPYC)."]}}